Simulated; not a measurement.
{"formula": "C14H18ClNO2", "space_group": "P-1", "property": "spin–orbit splittings at the band edges", "method": {"name": "r²SCAN with spin–orbit coupling", "program": "dft", "known_error": "In our tests on 11 semiconductors with no atom heavier than tellurium, r²SCAN's split-off energies were typically 5% under the measured ones (in Carrier and Wei, arXiv:cond-mat/0403409), while its gaps are usually too narrow, and its spin splittings have had only one test against measurement (Sakano et al., arXiv:1205.3005)."}, "notes": ["The bands, and so the gap, were made self-consistent with spin–orbit coupling, with no atom moved.", "The crystal has an inversion, which with time reversal keeps every level twofold, so no band's spins are split.", "Coordinates of k are in the reciprocal axes of the conventional cell.", "The remaining notes are on the crystal's structure and ground state.", "In a crystal of molecules, the gap in r²SCAN+rVV10 was typically 35 to 45% narrower than by G₀W₀ in our tests."], "structure": {"cell": {"a": 5.271, "b": 9.919, "c": 13.544, "alpha": 68.54, "beta": 83.62, "gamma": 82.84}, "sites": [["C", "2i", 0.0269, 0.2174, 0.3616], ["C", "2i", 0.0184, 0.8281, 0.7307], ["C", "2i", 0.0228, 0.6938, 0.8339], ["C", "2i", 0.0406, 0.7291, 0.9323], ["C", "2i", 0.0506, 0.7894, 0.1172], ["C", "2i", 0.1556, 0.1527, 0.9456], ["C", "2i", 0.1588, 0.1837, 0.0375], ["C", "2i", 0.1318, 0.6378, 0.5349], ["C", "2i", 0.174, 0.5433, 0.7218], ["C", "2i", 0.221, 0.5753, 0.8194], ["C", "2i", 0.2461, 0.6747, 0.9966], ["C", "2i", 0.2524, 0.7038, 0.089], ["C", "2i", 0.2556, 0.9084, 0.7077], ["C", "2i", 0.4604, 0.108, 0.5868], ["H", "2i", 0.0504, 0.412, 0.4541], ["H", "2i", 0.0303, 0.1239, 0.4359], ["H", "2i", -0.0119, 0.4961, 0.7347], ["H", "2i", 0.1429, 0.0945, 0.2619], ["H", "2i", 0.1668, 0.3462, 0.158], ["H", "2i", 0.1244, 0.7357, 0.4636], ["H", "2i", 0.2177, 0.2603, 0.3456], ["H", "2i", 0.2093, 0.4757, 0.8895], ["H", "2i", 0.2873, 0.5607, 0.5225], ["H", "2i", 0.3108, 0.0852, 0.9224], ["H", "2i", 0.3212, 0.1409, 0.0862], ["H", "2i", 0.3217, 0.4622, 0.7089], ["H", "2i", 0.4068, 0.6099, 0.9742], ["H", "2i", 0.4143, 0.6096, 0.8104], ["H", "2i", 0.4126, 0.6611, 0.1385], ["H", "2i", 0.3605, 0.9578, 0.4185], ["H", "2i", 0.4273, 0.1913, 0.5095], ["H", "2i", 0.4685, 0.1562, 0.6469], ["O", "2i", 0.2481, 0.0199, 0.6138], ["O", "2i", 0.4298, 0.8824, 0.7649], ["N", "2i", 0.1742, 0.6739, 0.626], ["Cl", "2i", 0.0575, 0.8222, 0.2346]], "relaxed_in": "r²SCAN+rVV10", "starting_structure": "a measured one from the Crystallography Open Database"}, "values": {"r²SCAN_gap_without_the_coupling_eV": 3.73, "r²SCAN_gap_with_the_coupling_eV": 3.73, "valence_top_at": "near k = (0.5, 0.17, 0.5)", "conduction_bottom_at": "zone-boundary point k = (0.5, 0.5, 0)", "valence_spin_splitting_meV": 0, "valence_spin_splitting_coefficient_α_eV_Å": 0, "conduction_spin_splitting_meV": 0, "conduction_spin_splitting_coefficient_α_eV_Å": 0}, "ground_state": {"method": "r²SCAN+rVV10", "program": "dft", "energy_above_hull_meV_per_atom": 193, "magnetic_order": "none"}, "notes_on_the_results": {"notes": ["Without the coupling, neither edge is a threefold level that lies clear of the other bands, so no split-off energy is given.", "The remaining notes are on the crystal's structure and ground state.", "Its volume ends 7% smaller than in the measured structure from which it began. The calculation leaves out thermal and zero-point expansion."]}, "run_times": {"this_property": ["r²SCAN single point, 2 runs (72 atoms): 15 s (24 k-points) and 39 s (80 k-points) on 16 vCPUs (Intel Xeon).", "r²SCAN single point with band energies, 2 runs (72 atoms, 24 k-points): 29 s (bands at 81 k-points) and 38 s (bands at 51 k-points) on 16 vCPUs.", "r²SCAN+SOC single point with band energies (72 atoms, 24 k-points, with a search for the band edges over many further k-points): 77 s on 16 vCPUs (Intel Xeon).", "Together these used 53 vCPU-minutes."]}}